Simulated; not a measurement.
{"formula": "Zr2NbIr9", "space_group": "P4/mmm", "property": "electric field gradients and quadrupole couplings", "method": {"name": "r²SCAN", "program": "dft", "known_error": "These runs use's own PAW data, which differ from the ground state's."}, "notes": ["The gradients are for atoms at rest. Vzz is the tensor's principal value of largest size. A coupling is the size of eQVzz/h, for the isotope's tabulated quadrupole moment Q (Stone, IAEA, INDC(NDS)-0833, 2021). A site's number counts its element's sites in the structure's order.", "Spin–orbit coupling is left out, which can move the gradients at and beside Ir. In our tests it moved some heavy elements' by next to nothing, and Bi's in Bi₂Se₃ by over half."], "caution": "Some of these results are doubtful; see the notes after them.", "structure": {"cell": {"a": 3.935, "c": 11.817}, "sites": [["Zr", "2g", 0, 0, 0.3334], ["Nb", "1a", 0, 0, 0], ["Ir", "1c", 0.5, 0.5, 0], ["Ir", "2e", 0, 0.5, 0.5], ["Ir", "2h", 0.5, 0.5, 0.3313], ["Ir", "4i", 0, 0.5, 0.1612]], "relaxed_in": "r²SCAN", "starting_structure": "a calculated one from the Alexandria database"}, "values": {"sites": {"Zr": {"Vzz_1e21_V_per_m2": 0.4, "asymmetry": 0.0, "isotope": "91Zr", "quadrupole_coupling_size_MHz": 1.71, "highest_NQR_line_MHz": 0.513}, "Nb": {"Vzz_1e21_V_per_m2": -0.76, "asymmetry": 0.0, "isotope": "93Nb", "quadrupole_coupling_size_MHz": 5.91, "highest_NQR_line_MHz": 0.985}, "Ir1": {"Vzz_1e21_V_per_m2": -1.86, "asymmetry": 0.0, "Vzz_axis": "along c", "isotope": "191Ir", "quadrupole_coupling_size_MHz": 36.8, "highest_NQR_line_MHz": 18.4}, "Ir2": {"Vzz_1e21_V_per_m2": -4.67, "asymmetry": 0.06, "Vzz_axis": "at right angles to c", "isotope": "191Ir", "quadrupole_coupling_size_MHz": 92.1, "highest_NQR_line_MHz": 46.1}, "Ir3": {"Vzz_1e21_V_per_m2": -5.29, "asymmetry": 0.0, "Vzz_axis": "along c", "isotope": "191Ir", "quadrupole_coupling_size_MHz": 104, "highest_NQR_line_MHz": 52.2}, "Ir4": {"Vzz_1e21_V_per_m2": -3.3, "asymmetry": 0.06, "Vzz_axis": "at right angles to c", "isotope": "191Ir", "quadrupole_coupling_size_MHz": 65.1, "highest_NQR_line_MHz": 32.6}}}, "ground_state": {"method": "r²SCAN", "program": "dft", "energy_above_hull_meV_per_atom": 0, "magnetic_order": "none"}, "notes_on_the_results": {"notes": ["By Löwdin's projections in the DFT code, Ir2's d orbitals hold 7.92 electrons, and dxy + dx²−y² − (dxz + dyz)/2 − dz² is +0.07, with z along the axis of Vzz; Ir3's d orbitals hold 7.93 electrons, and dxy + dx²−y² − (dxz + dyz)/2 − dz² is +0.09, with z along the axis of Vzz; Ir4's d orbitals hold 7.90 electrons, and dxy + dx²−y² − (dxz + dyz)/2 − dz² is +0.06, with z along the axis of Vzz. These counts move charge from anions to cations, so they compare only between sites with like neighbours, and to about 0.03 electron. A positive imbalance makes Vzz more positive, but uneven p orbitals, which aren't counted, often outweigh it.", "The gradient at Ir1, Ir2, Ir3 and Ir4 is less sure than the known error says.", "At Zr and Nb, a coarser mesh of k-points may change the gradient by up to a quarter, or by 0.04 × 10²¹ V/m² where it is small."]}, "run_times": {"this_property": ["r²SCAN single point with electric field gradients (12 atoms, 1,014 k-points): 58 s on 4 vCPUs (Intel Xeon).", "r²SCAN single point with electric field gradients on a coarser k-mesh as a check (12 atoms, 486 k-points): 71 s on 4 vCPUs (Intel Xeon).", "r²SCAN single point (12 atoms, 486 k-points): 37 s on 4 vCPUs (AMD EPYC).", "Together these used 11 vCPU-minutes."]}}